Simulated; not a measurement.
{"formula": "Re2P", "space_group": "Pnma", "property": "orbital make-up of the electronic states", "method": {"name": "r²SCAN, with Löwdin's projections of the states", "program": "our DFT code", "known_error": "In our tests on 61 crystals, our DFT code and VASP agreed within 0.05 eV on a centre and 1 point on a share nine times in ten, but another choice of orbitals often changes a share by 10 to 60% of itself, and typically moves a centre by 0.1 eV, or by 0.3 for an early metal's d and 0.7 for a metal's p."}, "notes": ["Our DFT code projects the states on free atoms' orbitals, made orthogonal by Löwdin's method, and our own script averages over energy, so counts and shares are approximate.", "A shell's centre is the mean energy of the middle 80% of its filled states, over all its element's atoms, and its marks are the means around their 10% and 90% points. Its count includes its share of the bonds, so a formally empty shell has one too.", "Energies are from the Fermi level, and states are counted down to −12 eV, or −17 for P 3p. A shell may have gaps between its marks, so its centre is a mean and needn't be a level. Weight in a distant band can pull a mark far out, and the centre too.", "Densities of states are of both spins, and are converged to about 5%, except beside narrow peaks and in dips. Those at the Fermi level are averaged over about 0.1 eV, so beside a steep edge they take in its tail.", "The rest of the states lies in shells that aren't named, such as most elements' outer s, or in no orbital, as between the atoms. Most metals' empty p shells aren't projected on, so their neighbours' counts and shares take in part of that weight.", "These states are calculated without spin–orbit coupling, which would split Re 5d."], "values": {"filled_shells": {"Re 5d": {"electrons_per_atom": 5.9, "centre_eV": -3.39, "lower_mark_eV": -6.6, "upper_mark_eV": -1.0}, "P 3p": {"electrons_per_atom": 3.4, "centre_eV": -5.8, "lower_mark_eV": -9.0, "upper_mark_eV": -2.3}}, "states_at_the_fermi_level_per_eV_per_atom": 0.42, "mean_states_per_eV_per_atom_in_ranges_from_the_fermi_level": {"−1.5 to 0 eV": 0.53, "−0.3 to 0 eV": 0.46, "0 to 0.3 eV": 0.37, "0 to 1.5 eV": 0.4}, "shares_at_the_fermi_level_percent": {"Re 5d": 87, "P 3p": 6, "the rest": 7}, "states_at_the_fermi_level_per_eV_per_atom_of_its_element": {"Re 5d": 0.55, "P 3p": 0.079}}, "structure": {"cell": {"a": 5.528, "b": 2.946, "c": 10.054}, "sites": [["Re", "4c", 0.1465, 0.25, 0.2131], ["Re", "4c", 0.1749, 0.25, 0.9354], ["P", "4c", 0.0987, 0.25, 0.602]], "relaxed_in": "r²SCAN", "starting_structure": "a measured one from the Crystallography Open Database"}, "ground_state": {"method": "r²SCAN", "program": "our DFT code", "energy_above_hull_meV_per_atom": 0, "magnetic_order": "none"}, "notes_on_the_results": {"notes": ["Within 1.5 eV of the Fermi level the density of states, per eV and atom and averaged over about 0.1 eV, is highest (0.88) at −1.45 eV. Within 1.5 eV of the Fermi level it is lowest (0.28) at +0.30 eV."]}, "run_times": {"this_property": ["Our DFT code, r²SCAN single point with density of states (12 atoms, 336 k-points, 1,848-point k-mesh for the density of states): 48 s on 16 vCPUs (AMD EPYC)."]}}